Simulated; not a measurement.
{"film": "amorphous InGaZnO₄ of low density (5.24 g/cm³)", "defect": "an oxygen vacancy", "method": "Plane-wave PAW DFT in VASP 6.6.1, with the potentials In_d, Ga_d_GW, Zn, O and H, at 450 eV, in a periodic amorphous cell of about 72 metal atoms, made self-consistent at the one k-point (¼, ¼, ¼). Each run begins with a rough one in PBEsol, which in a charged cell gives a BRMIX warning, as it starts from neutral atoms. Every run is a single point at a structure that r²SCAN relaxed in our DFT code, in a cell that a learned potential had quenched. A defect's structure is a minimum from a search about one site. It needn't be the lowest there, nor its charge the stable one. The cell has one defect for about 100 O, and a uniform background cancels any charge. Its O are matched to the perfect film's by the least movement, which also names any vacant site, and a distance from the defect is from the nearest of that site and its H. r²SCAN and LAK are meta-GGAs, and HSE06 is a screened hybrid. A quadrupole coupling, as NMR sees it, is C_Q = eQV_zz/h, where V_zz is the largest principal value in size of the electric field gradient at the nucleus, with the atoms at rest and no spin. η is that tensor's asymmetry, from 0 to 1, and near 1 the sign of C_Q means little. Q is 2.85783 for ²H, −25.58 for ¹⁷O, 772 for ¹¹⁵In, 107 for ⁷¹Ga and 122 for ⁶⁷Zn, in mb (Pyykkö, Mol. Phys. 116, 1328, 2018), the last good to 8%. The cores are frozen, so their polarisation is left out. The atoms described are any H, any hydroxyl's O, the nearest metal to any H on metal and, where electrons are trapped, the nearby metal or pair of metals whose spheres gain most s electrons in r²SCAN. Beside an H, those must also match the metals that hold the electrons in our DFT code. If that leaves no O or no metal, the most changed one is added, which is that within 4 Å whose 1s level the defect moves most, up or down. In, Ga and Zn count as bonded to O within 2.65, 2.35 and 2.5 Å, and to H within 2.45, 2.2 and 2.25, and H to O within 1.3.", "film's_making": "The film is modelled by 8 cubic, periodic and stoichiometric cells of 168 atoms, with no surface and no hydrogen of their own. A learned potential cooled each from a melt, at 10 K/ps from 1,900 to 700 K, in a swollen box that it then released, which left it less dense, with wider voids. r²SCAN relaxed the cells to zero pressure, though a cube keeps a shear stress of about 1 GPa, and aged them: it put a vacancy (neutral, and +2) or a proton at each O, or a hydride beside each metal atom, relaxed, undid that and relaxed again, and kept any form that was over 0.04 eV lower with no O–O or metal–metal bond. A wider search can still find lower ones. A sputtered or ALD film isn't made so, and its structure may differ.", "known_errors": "Against PySCF's r²SCAN with all electrons in 11 small molecules, the gradients at In, Ga and Zn were on average 10 to 12% too small with the usual potentials, and 2 to 4% with semicore ones, which free the next s and p shells. With either they were about 4% too small at O, and 3% too large at H. In four cells of amorphous InGaZnO₄, semicore potentials raised In's by 10%, Ga's by 9% and Zn's by 4%. No value here is corrected for that. In five defects' cells with the usual potentials, a cutoff of 600 eV or four k-points moved an element's in r²SCAN by under 1% on average. No larger cell was tried, and no second code has repeated a film.", "lab_check": "Against seven measured couplings of Zn, Ga and O in crystalline oxides and hydroxides, r²SCAN's median miss was 20%, which misses our bar of 15%, LAK's 20% and HSE06's 18%. r²SCAN's were 20 to 26% too small at three Ga, 43% at the one Zn, and up to 17% too large at three O. With semicore potentials, which we tried afterwards, its median miss was 18%. We found none at In or H, or in a film.", "series": "Quadrupole couplings: oxygen vacancies in amorphous InGaZnO₄ of low density (5.24 g/cm³)", "cell": {"name": "cell 2, site 87", "atoms_with_no_defect": "In24 Ga24 Zn24 O96", "side_Å": 13.11, "film's_density_g/cm³": 5.24}, "charge": "+2", "metals_about_the_vacant_site_in_the_perfect_film": "In2Zn", "atoms_within_4_Å_of_the_defect_or_described_below,_by_their_numbers_in_this_cell,_xyz_in_Å": "the vacant site: 0.00 0.00 0.00; O 124: -1.07 1.48 -0.06; In 1: -1.87 -0.31 0.62; In 0: 0.99 1.87 -0.12; Zn 63: -0.11 -0.93 -2.10; O 102: -1.28 -1.85 -0.77; O 140: 1.31 0.60 -1.95; O 132: -0.71 -0.37 2.65; O 101: 1.87 -0.10 2.09; Ga 28: 0.86 -1.57 2.56; Zn 64: 0.56 1.17 2.89; O 81: -1.28 0.46 -2.89; O 104: 0.83 -2.91 1.37; O 127: 1.13 2.72 1.77; Zn 51: -0.50 -3.50 0.07; O 164: 3.16 1.77 -0.26; O 158: -2.59 -1.91 1.83; O 122: 0.85 3.26 -1.66; O 77: -3.32 1.10 1.40; In 14: 0.03 2.08 -3.16; Zn 50: -2.96 1.19 -2.14; Ga 24: 3.11 1.11 -2.07; O 80: -3.80 -0.42 -1.12", "about_this_form": ["The film doesn't go back once this defect is undone, so its changes include a lasting rearrangement."], "nuclei": [{"nucleus": "¹⁷O of atom 102", "is": "the most changed O within 4 Å", "neighbours_(and_how_many_O_each_metal_has)": "Zn at 2.01 Å (4 O), Zn at 2.01 Å (4 O), In at 2.15 Å (6 O), In at 2.24 Å (6 O)", "from_the_defect_Å": 2.38, "in_the_perfect_film": "Zn at 1.93 Å (4 O), In at 2.10 Å (6 O), Zn at 2.11 Å (5 O), In at 2.16 Å (5 O)", "moved_from_there_Å": 0.36, "in_the_perfect_film_in_r²SCAN": {"C_Q_MHz": 2.24, "η": 0.68}, "C_Q_MHz": {"r²SCAN": -2.26, "LAK": -2.22, "HSE06": -2.3}, "η": {"r²SCAN": 0.65, "LAK": 0.63, "HSE06": 0.68}}, {"nucleus": "⁶⁷Zn of atom 63", "is": "the most changed metal within 4 Å", "neighbours": "O at 1.91, 1.98, 2.01 and 2.09 Å; nearest metal Zn at 3.11 Å", "from_the_defect_Å": 2.3, "in_the_perfect_film": "O at 2.00, 2.00, 2.07, 2.11 and 2.18 Å; nearest metal Zn at 2.95 Å", "moved_from_there_Å": 0.36, "in_the_perfect_film_in_r²SCAN": {"C_Q_MHz": -20.2, "η": 0.94}, "C_Q_MHz": {"r²SCAN": 19.6, "LAK": 20.0, "HSE06": 19.8}, "η": {"r²SCAN": 0.59, "LAK": 0.58, "HSE06": 0.59}}], "other_atoms_within_4_Å": {"columns": "the atom (and its neighbours), its distance from the defect in Å, C_Q in MHz in the perfect film in r²SCAN, the same here in r²SCAN, LAK and HSE06, and η here in r²SCAN", "rows": ["O 124 (In3, was In3Zn) 1.82 2.23 4.91 4.61 5.15 0.13", "In 1 (6 O, was 5 O) 1.99 254 342 341 360 0.60", "In 0 (5 O) 2.12 152 244 240 259 0.15", "O 140 (In2GaZn, was InGaZn2) 2.43 -3.64 -3.54 -3.38 -3.59 0.22", "O 132 (InGa2Zn, was Ga2Zn) 2.77 4.46 -2.32 -2.19 -2.38 0.92", "O 101 (Ga2Zn) 2.80 4.34 -2.93 -2.73 -3.09 0.96", "Ga 28 (4 O) 3.12 20.5 27.2 27.4 28.3 0.62", "Zn 64 (4 O) 3.17 26.1 27.5 28.1 27.8 0.45", "O 81 (In2Zn2) 3.20 -1.87 -1.65 -1.60 -1.72 0.96", "O 104 (Ga2Zn) 3.32 5.00 4.84 4.43 5.06 0.80", "O 127 (In2Zn2) 3.44 -3.46 -3.94 -3.63 -4.24 0.92", "Zn 51 (4 O) 3.54 25.6 20.6 21.0 21.0 0.61", "O 164 (InGa2Zn) 3.64 4.67 4.91 4.48 5.13 0.15", "O 158 (InGa2) 3.70 3.73 3.51 3.18 3.70 0.15", "O 122 (In3) 3.76 1.96 3.90 3.48 4.18 0.37", "O 77 (In2Zn2) 3.76 -2.09 -2.29 -2.22 -2.34 0.18", "In 14 (5 O, was 6 O) 3.78 57 -147 -145 -153 0.43", "Zn 50 (4 O, was 5 O) 3.84 -30.7 -28.7 -29.3 -29.6 0.78", "Ga 24 (4 O) 3.90 19.9 24.6 24.6 25.5 0.52", "O 80 (In3Zn2, was In3Zn) 3.98 3.75 -0.60 -0.58 -0.57 0.48"]}, "run_times": ["r²SCAN ground state, with core levels and field gradients, in VASP, 2 runs (167 to 168 atoms): 774 to 1,088 s each on 16 vCPUs (AMD EPYC).", "LAK ground state, with core levels and field gradients, in VASP (167 atoms): 790 s on 16 vCPUs (AMD EPYC).", "HSE06 ground state, with core levels and field gradients, in VASP (167 atoms): 2,145 s on 16 vCPUs (Intel Xeon)."]}